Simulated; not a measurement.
{"formula": "Sb2Se3", "space_group": "Pnma", "property": "Bader charges", "method": {"name": "r²SCAN+rVV10, with Bader's analysis of the density", "program": "our DFT code", "known_error": "In our tests on over 100 crystals, our DFT code's and VASP's mean charges of an element differed by 0.01 e in the median, and by about 0.3 e at most, in perchlorates, where our DFT code's match a calculation with all the electrons."}, "notes": ["A Bader charge is not an oxidation state: in a salt it's usually smaller, and in an alloy it also counts how the atoms share the space.", "Our own script averages the atoms' charges, and gives any maximum of the density on a bond between two like atoms of a non-metal or metalloid to those atoms.", "The values leave out spin–orbit coupling.", "The remaining notes are on the crystal's structure and ground state.", "A crystal with this formula and space group has been made, but this one began from another, predicted structure, and needn't have the same arrangement of atoms.", "Without spin–orbit coupling, a narrow gap in r²SCAN+rVV10 of a compound of Sb, Te, Hg or Tl can be too wide as well as too narrow."], "caution": "The crystal's structure or ground state is in some doubt; see the notes after the results.", "structure": {"cell": {"a": 12.557, "b": 3.818, "c": 12.446}, "sites": [["Sb", "4c", 0.0339, 0.25, 0.2383], ["Sb", "4c", 0.2453, 0.25, 0.442], ["Se", "4c", 0.1109, 0.25, 0.961], ["Se", "4c", 0.2403, 0.25, 0.2336], ["Se", "4c", 0.485, 0.25, 0.8837]], "relaxed_in": "r²SCAN+rVV10", "starting_structure": "a calculated one from the Alexandria database"}, "values": {"mean_charges_e": {"Sb": 0.94, "Se": -0.63}, "mean_basin_volumes_Å3": {"Sb": 26.5, "Se": 32.1}}, "ground_state": {"method": "r²SCAN+rVV10", "program": "our DFT code", "energy_above_hull_meV_per_atom": 67, "magnetic_order": "none"}, "notes_on_the_results": {"notes": ["The remaining notes are on the crystal's structure and ground state.", "The crystal lies 67 meV per atom above another structure of this formula, a measured one (COD 1537807) in space group Pnma too but with its atoms arranged differently."]}, "run_times": {"this_property": ["Our DFT code, r²SCAN+rVV10 single point with Bader charges (20 atoms, 90 k-points): 29 s on 16 vCPUs (AMD EPYC)."]}}